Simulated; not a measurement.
{"formula": "MgHBr", "space_group": "Pbca", "property": "spin–orbit splittings at the band edges", "method": {"name": "r²SCAN with spin–orbit coupling", "program": "dft", "known_error": "In our tests on 11 semiconductors with no atom heavier than tellurium, r²SCAN's split-off energies were typically 5% under the measured ones (in Carrier and Wei, arXiv:cond-mat/0403409), while its gaps are usually too narrow, and its spin splittings have had only one test against measurement (Sakano et al., arXiv:1205.3005)."}, "notes": ["The bands, and so the gap, were made self-consistent with spin–orbit coupling, with no atom moved.", "The crystal has an inversion, which with time reversal keeps every level twofold, so no band's spins are split.", "Coordinates of k are in the reciprocal axes of the conventional cell.", "The remaining notes are on the crystal's structure and ground state.", "The gap in r²SCAN+rVV10 is typically 20 to 30% too narrow, by our tests."], "structure": {"cell": {"a": 5.623, "b": 6.453, "c": 12.27}, "sites": [["Mg", "8c", 0.2084, 0.1318, 0.0431], ["H", "8c", 0.0769, 0.6416, 0.5466], ["Br", "8c", 0.0497, 0.5791, 0.8508]], "relaxed_in": "r²SCAN+rVV10", "starting_structure": "a calculated one from the Alexandria database"}, "values": {"r²SCAN_gap_without_the_coupling_eV": 4.75, "r²SCAN_gap_with_the_coupling_eV": 4.73, "valence_top_at": "near k = (0.5, 0.04, 0)", "conduction_bottom_at": "near k = (0.3, 0.26, 0)", "valence_spin_splitting_meV": 0, "valence_spin_splitting_coefficient_α_eV_Å": 0, "conduction_spin_splitting_meV": 0, "conduction_spin_splitting_coefficient_α_eV_Å": 0}, "ground_state": {"method": "r²SCAN+rVV10", "program": "dft", "energy_above_hull_meV_per_atom": 78, "magnetic_order": "none"}, "notes_on_the_results": {"notes": ["Without the coupling, neither edge is a threefold level that lies clear of the other bands, so no split-off energy is given."]}, "run_times": {"this_property": ["r²SCAN single point (24 atoms, 24 k-points): 11 s on 4 vCPUs (Intel Xeon).", "r²SCAN single point (24 atoms, 100 k-points): 24 s on 16 vCPUs (Intel Xeon).", "r²SCAN single point with band energies (24 atoms, 24 k-points, bands at 49 k-points): 5 s on 16 vCPUs (AMD EPYC).", "r²SCAN single point with band energies, 2 runs (24 atoms, 24 k-points, bands at 15 k-points): 13 to 14 s each on 4 vCPUs (Intel Xeon).", "r²SCAN+SOC single point with band energies (24 atoms, 24 k-points, with a search for the band edges over many further k-points): 17 s on 16 vCPUs (Intel Xeon).", "Together these used 15 vCPU-minutes."]}}